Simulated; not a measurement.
{"formula": "GaN", "space_group": "P6_3mc", "property": "point defect", "of": {"defect": "Zr on Ga's site"}, "method": {"name": "HSE06 supercell at one k-point, with the atoms relaxed from where r²SCAN left them after a search in PBEsol, and corrected for its size, with r²SCAN's changes of energy in a larger supercell of 140 atoms", "program": "VASP 6.6.1, with our DFT code for the band gap and the permittivities, and pydefect 0.10.1 for the correction", "known_error": "Twenty donors' levels were 0.13 eV from measured ones on average, but the eight deeper than 0.1 eV were 0.3 off and the worst 1.2; those tests had no larger supercell and no relaxation in the hybrid. This method failed a later check on impurities of many sorts, though it would have passed without the cases in Ge. It missed 11 of 52 measured levels, and we allowed at most a fifth. With each missed one put at a band edge, it was off by 17% of the gap on average, and a guess of mid-gap by 24%. That leaves out 54 more, which it hadn't settled or hadn't been run for. Of the 33 in hosts other than Ge it missed 2, and was off by 9%, against that guess's 24%."}, "notes": ["Charges from +1 to −1 were calculated, in a supercell of 72 atoms whose images lie 9.5 Å apart. There, at one mean-value k-point, away from Γ, VASP relaxed ten defect structures with PBEsol, and then, with r²SCAN, the best at each charge that the defect held. A relaxation stops, often at its first step in the second functional, once it is predicted to gain under 4 meV more in the first or 8 meV in the second, and that gain is counted. One that runs out of steps may have up to 50 meV left. The size correction (after Kumagai and Oba) uses a static permittivity of 9.6 to 10.6 by axis.", "Only the nearest neighbours are listed, so longer bonds may be left out.", "The remaining notes are on the crystal's structure and ground state.", "The gap in r²SCAN is typically 20 to 30% too narrow, by our tests."], "caution": "Some of these results are doubtful; see the notes after them.", "values": {"host_band_gap_eV": 3.2, "stable_charges": [1, 0], "further_charges_may_be_stable": true, "transition_levels": [{"charges": "+1/0", "above_valence_band_eV": 3.17, "below_conduction_band_eV": 0.03, "kind": "shallow donor"}]}, "structure": {"cell": {"a": 3.183, "c": 5.183}, "sites": [["Ga", "2b", "1/3", "2/3", 0], ["N", "2b", "1/3", "2/3", 0.3768]], "relaxed_in": "r²SCAN", "starting_structure": "a calculated one from the Materials Project"}, "ground_state": {"method": "r²SCAN", "program": "our DFT code", "energy_above_hull_meV_per_atom": 0, "magnetic_order": "none"}, "notes_on_the_results": {"notes": ["VASP then relaxed the perfect cell and two of the defect's structures in HSE06, on the same lattice. The perfect cell's atoms hardly moved. The valence-band top is the perfect cell's highest level, moved by r²SCAN's step from its k-point to the true top, and the gap of 3.2 eV is HSE06's by our DFT code.", "With r²SCAN, VASP also relaxed the states that are stable or nearly so in a larger supercell, of 140 atoms whose images lie 12.2 Å apart, and corrected them likewise. That changed their energies by +0.03 eV at +1. HSE06 wasn't run in that cell, and its energies at those charges are given the same changes.", "As the Fermi level rises through the gap, the defect's charge goes from +1 to 0. (+1/0) is shallow: no deeper state of its electron was found, and a hydrogen-like model with a calculated band mass of 0.19 free-electron masses binds it by roughly 0.027 eV. No negative state was found to be stable in the gap.", "Counting from the valence-band top, the study from r²SCAN's energies, in the same gap, has (+1/0) shallow, about 0.027 eV from the conduction-band bottom by a hydrogen-like model.", "At a charge of +1, it has 4 N at 2.04 Å, where Ga had 4 N at 1.95 Å.", "In HSE06 some of the charge is in a band at a charge of 0, so that state is left out.", "The defect's own relaxation in HSE06 gained 0.02 eV at +1.", "Where Zr has a partly filled d or f shell, its levels are less sure, since its starting structures and spins come from semilocal functionals, and a hybrid too can misplace such a shell. At a charge of −1 the extra electrons spread widely from each of the search's usual starting structures that settled in PBEsol, whose conduction band lies too low. So three distorted starting structures were relaxed again at a k-point where that band lies 1.28 eV higher. None gave a settled structure with those electrons localised in the gap. A DX centre isn't ruled out.", "These further numbers aren't settled. A state at a charge of 0 isn't counted, since some of the charge is in a band. If it is counted, then by HSE06's own states, at +1 and 0, (+1/0) lies 0.70 eV inside the conduction band. The energy of so spread an electron depends on the cell. At its one k-point, the perfect crystal's lowest empty level lies 1.11 eV above the conduction-band bottom, and the electron gains up to 0.16 eV by exchange with itself.", "A shallow level's depth isn't the hybrid's own, since the model takes its mass and permittivity from the study in r²SCAN. HSE06 often makes so wide a gap too narrow, by a few tenths of an eV or, in the widest, by over 2 eV, so levels may lie further from one edge or both than is given, and one just inside the true gap may be missed.", "The functionals r²SCAN, HSE06 and DD-RSH-CAM agree that this defect can turn positive (a donor level), and that it is stable at a charge of +1 and 0. A level counts here however deep it is, and needn't dope the crystal. Further charges may be stable in each. The one level that can be compared is (+1/0): r²SCAN, HSE06 and DD-RSH-CAM make it shallow by the same hydrogen-like model, and differ by under 1% of the gap. These results aren't independent: each hybrid starts from r²SCAN's structures and spins and tries no other charge, and r²SCAN takes HSE06's band edges.", "Across a series of dopants on Ga's site in this crystal, r²SCAN, HSE06 and DD-RSH-CAM mostly agree on the trend of the levels that all three give as values. Among 13 dopants, 24 pairs of those levels have the same charges and lie at least 5% of the gap apart in some functional, and all three put 23 of these pairs in the same order. That leaves out any level that one of them doesn't settle, on which they may agree less. On whether a dopant can turn positive, negative, both or neither anywhere in the gap, they agree for 11 of the 13 whose stable charges all three give."]}, "run_times": {"this_property": ["Our DFT code, r²SCAN single point (4 atoms, 245 k-points): 5 s on 4 vCPUs (AMD EPYC).", "Our DFT code, HSE06 single point (4 atoms, 245 k-points): 9 s on 16 vCPUs (AMD EPYC).", "Our DFT code, r²SCAN single point with band energies (4 atoms, 486 k-points, bands at 4 k-points): 3 s on 4 vCPUs (AMD EPYC).", "Our DFT code, r²SCAN DFPT Γ-point phonons, permittivity and Born charges with their ground state (4 atoms, 486 k-points, further k-points of its own for the field's response): 17 s on 4 vCPUs (AMD EPYC).", "pydefect, finite-size charge corrections, 12 runs: 2 to 4 s each on 4 vCPUs (AMD EPYC), summing to 30 s.", "Its runs, timed or not, include those on the perfect crystal, and the semilocal search for the defect's structures."]}}